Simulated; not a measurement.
{"formula": "Hf4CN3", "space_group": "Pm-3m", "property": "phonon-limited electrical resistivity", "method": {"name": "Harmonic phonons and their coupling to the electrons by linear response in PBEsol, with spin–orbit coupling, and then the Boltzmann equation, whose result our own script scales to the converged plasma energy", "program": "dft", "known_error": "In our tests on 16 heavy metals it gave 0.6 to 1.3 times the measured resistivities, and typically 0.85 times."}, "notes": ["The mesh of phonons stands for a supercell 14 Å wide. The electrons' smearing of 0.4 eV, with which the phonons were calculated, can hide a weak charge-density wave. For the sums over the Fermi surface, the phonons and their coupling were interpolated onto a much denser mesh.", "The wire is a square one along an edge of the cubic cell, whose walls scatter every electron diffusely. Wires in other directions may differ: in our two tests on cubic metals, they gave up to 7% more in NiAl, and about twice as much in ReO₃.", "In our tests on 19 superconductors, which were without spin–orbit coupling, λ in PBEsol missed the value inferred from experiment by a factor of 1.4 on average.", "It's in PBEsol since we don't run r²SCAN's linear response with spin–orbit coupling."], "caution": "Some of these results are doubtful; see the notes after them.", "structure": {"cell": {"a": 4.554}, "sites": [["Hf", "1a", 0, 0, 0], ["Hf", "3c", 0, 0.5, 0.5], ["C", "1b", 0.5, 0.5, 0.5], ["N", "3d", 0.5, 0, 0]], "relaxed_in": "r²SCAN", "starting_structure": "a calculated one from the Alexandria database"}, "values": {"resistivity_300K_microohm_cm": 12, "resistivity_rise_300K_percent_per_K": 0.43, "resistivity_77K_microohm_cm": 1.4, "resistivity_of_8nm_wire_along_best_of_three_axes_300K_microohm_cm": 20, "current_weighted_mean_free_path_300K_nm": 7.4, "drude_lifetime_300K_fs": 7.3, "electronic_thermal_conductivity_by_wiedemann_franz_300K_W_per_m_K": 59, "plasma_energy_eV": 7.4, "root_mean_square_fermi_speed_1e6_m_per_s": 0.96, "states_of_both_spins_at_fermi_level_per_eV_per_atom": 0.26, "electron_phonon_coupling_lambda": 0.55, "transport_electron_phonon_coupling": 0.69, "phonon_energy_below_which_half_of_the_transport_coupling_lies_meV": 21, "phonon_energy_below_which_half_of_the_resistivity_at_77K_lies_meV": 15}, "ground_state": {"method": "r²SCAN", "program": "dft", "energy_above_hull_meV_per_atom": 13, "magnetic_order": "none"}, "notes_on_the_results": {"notes": ["The values aren't for the structure given, but for the one to which it relaxes again in PBEsol without spin–orbit coupling, where its volume is 1.7% smaller.", "In μΩ cm, the resistivity is 1207 times the transport coupling, λ_tr, over the square of the plasma energy in eV, times 0.84 for how fully 300 K excites the phonons, and times 0.97 for the rest: the current favours the states that scatter least, and the bands change within kT of the Fermi level. The rise with temperature and the value at 77 K are by Ziman's formula, which at 77 K lay 10 to 80% above the full Boltzmann equation in our tests.", "The mean free path isn't scaled to the converged plasma energy, and its convergence with the mesh for the Fermi surface wasn't checked. With an eighth of the points on the mesh for the Fermi surface, the resistivity comes out 2% lower, and the wire's differs by 1%. The full mesh's density of states is within 3% of the converged one. The phonons' own mesh wasn't refined. The phonons were calculated directly at none of the wavevectors that would double the primitive cell, so an instability there could be missed. Correcting the interpolated phonons on a finer mesh of k-points moves λ by an estimated 16%, so it is rougher than usual."]}, "run_times": {"this_property": ["PBEsol single point, 2 runs (8 atoms): 4 s (5×5×5 k-mesh) and 7 s (11×11×11 k-mesh) on 4 vCPUs (AMD EPYC).", "PBEsol relaxation (8 atoms, 500 k-points, 5 steps): 7 s on 4 vCPUs (AMD EPYC).", "PBEsol+SOC DFPT electron–phonon coupling with its ground state, Boltzmann resistivity and Eliashberg equations (8 atoms, 6×6×6 k-mesh, 3×3×3 q-mesh, 18×18×18 fine k- and q-mesh): 11 min on 60 vCPUs (Intel Xeon).", "Together these used 11 vCPU-hours."]}}